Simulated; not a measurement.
{"formula": "RbPuIrO6", "space_group": "C2/m", "property": "electric field gradients and quadrupole couplings", "method": {"name": "r²SCAN+U (U = 1 eV on Pu)", "program": "dft", "known_error": "These runs use the DFT code's usual PAW data, as the ground state did."}, "notes": ["The gradients are for atoms at rest. Vzz is the tensor's principal value of largest size. A coupling is the size of eQVzz/h, for the isotope's tabulated quadrupole moment Q (Stone, IAEA, INDC(NDS)-0833, 2021). A site's number counts its element's sites in the structure's order.", "Spin–orbit coupling is left out, which can move the gradients at and beside Pu and Ir. In our tests it moved some heavy elements' by next to nothing, and Bi's in Bi₂Se₃ by over half.", "The gradients are those of the magnetic state, whose order, uneven filling of the orbitals or slight distortion can give a site a gradient or an asymmetry that the structure's symmetry forbids. Where it makes a site's atoms differ, the largest is given. An NQR line leaves out the hyperfine field of that order, which would split it.", "The gradient at Ir depends on how its open d shell is filled, which spin–orbit coupling, left out here, can change. In our tests on four salts of Fe with nearly degenerate d orbitals, the splittings were mostly 1.6 to 3 times too large.", "The remaining notes are on the crystal's structure and ground state.", "The magnetic orders were compared without spin–orbit coupling, which is strong on Ir, and can change which is lowest.", "r²SCAN+U can choose the wrong magnetic order, or give one to a crystal that really has none."], "caution": "Some of these results are doubtful; see the notes after them.", "values": {"sites": {"Rb": {"Vzz_1e21_V_per_m2": -0.58, "asymmetry": 0.89, "isotope": "87Rb", "quadrupole_coupling_size_MHz": 1.86, "highest_NQR_line_MHz": 1.05}, "Pu1": {"Vzz_1e21_V_per_m2": null}, "Pu2": {"Vzz_1e21_V_per_m2": null}, "Ir": {"Vzz_1e21_V_per_m2": -13.3, "asymmetry": 0.35, "Vzz_axis": "at 20° to its shortest bond (to O)", "isotope": "191Ir", "quadrupole_coupling_size_MHz": 262, "highest_NQR_line_MHz": 134}, "O1": {"Vzz_1e21_V_per_m2": 4.28, "asymmetry": 0.15, "isotope": "17O", "quadrupole_coupling_size_MHz": 2.65, "highest_NQR_line_MHz": 0.791}, "O2": {"Vzz_1e21_V_per_m2": 9.53, "asymmetry": 0.4, "isotope": "17O", "quadrupole_coupling_size_MHz": 5.9, "highest_NQR_line_MHz": 1.72}, "O3": {"Vzz_1e21_V_per_m2": 8.25, "asymmetry": 0.28, "isotope": "17O", "quadrupole_coupling_size_MHz": 5.11, "highest_NQR_line_MHz": 1.51}, "O4": {"Vzz_1e21_V_per_m2": 5.36, "asymmetry": 0.29, "isotope": "17O", "quadrupole_coupling_size_MHz": 3.32, "highest_NQR_line_MHz": 0.98}}}, "structure": {"cell": {"a": 13.005, "b": 7.286, "c": 7.779, "beta": 125.46}, "sites": [["Rb", "4i", 0.4095, 0, 0.6694], ["Pu", "2a", 0, 0, 0], ["Pu", "2c", 0, 0, 0.5], ["Ir", "4e", 0.25, 0.25, 0], ["O", "4i", 0.079, 0, 0.356], ["O", "4i", 0.3006, 0, 0.0353], ["O", "8j", 0.1231, 0.2047, 0.0555], ["O", "8j", 0.1268, 0.2173, 0.7084]], "relaxed_in": "r²SCAN+U (U = 1 eV on Pu)", "starting_structure": "a calculated one from the Alexandria database"}, "ground_state": {"method": "r²SCAN+U", "program": "dft", "energy_above_hull_meV_per_atom": 78, "magnetic_order": "ferrimagnetic"}, "notes_on_the_results": {"notes": ["In 10²¹ V/m², Vzz comes out as +20.9 (asymmetry 0.97) at Pu1 and +54.3 (asymmetry 0.34) at Pu2. That isn't given as a value, since the f shell may be partly filled, and this calculation can't be relied on for which of its orbitals are filled.", "By Löwdin's projections in the DFT code, Ir's d orbitals hold 6.62 electrons, and dxy + dx²−y² − (dxz + dyz)/2 − dz² is +0.03, with z along the axis of Vzz. These counts move charge from anions to cations, so they compare only between sites with like neighbours, and to about 0.03 electron. A positive imbalance makes Vzz more positive, but uneven p orbitals, which aren't counted, often outweigh it.", "The gradient at Ir is less sure than the known error says.", "At Rb, O1, O2, O3 and O4, a coarser mesh of k-points may change the gradient by up to a quarter, or by 0.04 × 10²¹ V/m² where it is small.", "Where the asymmetry is near 1, Vzz's sign and axis say little.", "The remaining notes are on the crystal's structure and ground state.", "The crystal's relaxation began in space group Imma with 18 atoms in the primitive cell, and didn't keep that symmetry.", "The ground state's moments on plutonium are the spins alone, without the orbital moments that spin–orbit coupling brings. The real moments on plutonium, and their order, may be quite different, or they may vanish.", "The electrons with a U may settle in several states, and this is the lowest that a search found in this cell. An order of f orbitals can distort a crystal far more here than it really does.", "The crystal comes out as a metal with its U, which suits insulators: a U favours moments, and an order of charges or orbitals that would open a gap can be missed.", "We don't give the band gap with spin–orbit coupling, which is in doubt."]}, "run_times": {"this_property": ["r²SCAN+U single point with electric field gradients (18 atoms, 576 k-points, spin-polarised): 1.9 min on 16 vCPUs (Intel Xeon).", "r²SCAN+U single point with electric field gradients on a coarser k-mesh as a check (18 atoms, 300 k-points, spin-polarised): 73 s on 16 vCPUs (Intel Xeon).", "r²SCAN+U single point (18 atoms, 336 k-points, spin-polarised): 3.7 min on 16 vCPUs (Intel Xeon).", "Together these used 1.8 vCPU-hours."]}}